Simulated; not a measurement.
{"formula": "C8H6N4", "space_group": "P-1", "property": "spin–orbit splittings at the band edges", "method": {"name": "r²SCAN with spin–orbit coupling", "program": "dft", "known_error": "In our tests on 11 semiconductors with no atom heavier than tellurium, r²SCAN's split-off energies were typically 5% under the measured ones (in Carrier and Wei, arXiv:cond-mat/0403409), while its gaps are usually too narrow, and its spin splittings have had only one test against measurement (Sakano et al., arXiv:1205.3005)."}, "notes": ["The bands, and so the gap, were made self-consistent with spin–orbit coupling, with no atom moved.", "The crystal has an inversion, which with time reversal keeps every level twofold, so no band's spins are split.", "Coordinates of k are in the reciprocal axes of the conventional cell.", "The remaining notes are on the crystal's structure and ground state.", "In a crystal of molecules, the gap in r²SCAN+rVV10 was typically 35 to 45% narrower than by G₀W₀ in our tests."], "values": {"r²SCAN_gap_without_the_coupling_eV": 3.45, "r²SCAN_gap_with_the_coupling_eV": 3.45, "valence_top_at": "zone-boundary point k = (0.5, 0, 0.5)", "conduction_bottom_at": "zone-boundary point k = (0, 0, 0.5)", "valence_spin_splitting_meV": 0, "valence_spin_splitting_coefficient_α_eV_Å": 0, "conduction_spin_splitting_meV": 0, "conduction_spin_splitting_coefficient_α_eV_Å": 0}, "structure": {"cell": {"a": 7.879, "b": 9.675, "c": 10.331, "alpha": 88.2, "beta": 71.58, "gamma": 72.56}, "sites": [["C", "2i", 0.0544, 0.2911, 0.434], ["C", "2i", 0.1352, 0.1211, 0.9099], ["C", "2i", 0.1945, 0.4678, 0.8124], ["C", "2i", 0.1995, 0.3634, 0.3903], ["C", "2i", 0.2043, 0.3598, 0.9061], ["C", "2i", 0.2119, 0.0196, 0.4108], ["C", "2i", 0.2349, 0.9143, 0.3108], ["C", "2i", 0.236, 0.5948, 0.832], ["C", "2i", 0.2527, 0.3721, 0.0228], ["C", "2i", 0.2803, 0.9862, 0.5206], ["C", "2i", 0.2815, 0.6089, 0.9484], ["C", "2i", 0.2884, 0.4998, 0.0422], ["C", "2i", 0.3293, 0.7682, 0.3181], ["C", "2i", 0.3153, 0.0057, 0.8697], ["C", "2i", 0.3732, 0.8413, 0.5263], ["C", "2i", 0.397, 0.734, 0.4271], ["H", "2i", 0.0141, 0.2862, 0.5451], ["H", "2i", 0.0679, 0.6433, 0.5922], ["H", "2i", 0.0348, 0.0902, 0.8725], ["H", "2i", 0.0802, 0.1368, 0.0216], ["H", "2i", 0.2315, 0.6782, 0.7597], ["H", "2i", 0.262, 0.2877, 0.094], ["H", "2i", 0.2631, 0.0693, 0.5955], ["H", "2i", 0.3166, 0.7048, 0.9674], ["H", "2i", 0.3246, 0.5147, 0.1323], ["H", "2i", 0.348, 0.6855, 0.2424], ["H", "2i", 0.4311, 0.8089, 0.6087], ["H", "2i", 0.4704, 0.6221, 0.437], ["N", "2i", 0.0823, 0.1205, 0.2543], ["N", "2i", 0.1152, 0.1457, 0.3708], ["N", "2i", 0.1151, 0.2979, 0.7376], ["N", "2i", 0.1521, 0.983, 0.2178], ["N", "2i", 0.1392, 0.4235, 0.7116], ["N", "2i", 0.1537, 0.2566, 0.8545], ["N", "2i", 0.3107, 0.4237, 0.3583], ["N", "2i", 0.4575, 0.915, 0.836]], "relaxed_in": "r²SCAN+rVV10", "starting_structure": "a measured one from the Crystallography Open Database"}, "ground_state": {"method": "r²SCAN+rVV10", "program": "dft", "energy_above_hull_meV_per_atom": 307, "magnetic_order": "none"}, "notes_on_the_results": {"notes": ["Without the coupling, neither edge is a threefold level that lies clear of the other bands, so no split-off energy is given.", "The remaining notes are on the crystal's structure and ground state.", "Its volume ends 9% smaller than in the measured structure from which it began. The calculation leaves out thermal and zero-point expansion."]}, "run_times": {"this_property": ["r²SCAN single point, 2 runs (72 atoms): 9 s (18 k-points) and 23 s (60 k-points) on 16 vCPUs (AMD EPYC).", "r²SCAN single point with band energies, 2 runs (72 atoms, 18 k-points): 20 s (bands at 74 k-points) and 38 s (bands at 96 k-points) on 16 vCPUs (AMD EPYC).", "r²SCAN+SOC single point with band energies (72 atoms, 18 k-points, with a search for the band edges over many further k-points): 31 s on 16 vCPUs (AMD EPYC).", "Together these used 32 vCPU-minutes."]}}